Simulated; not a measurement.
{"formula": "GePTe", "space_group": "Pnna", "property": "refractive index and optical absorption", "method": {"name": "r²SCAN+rVV10 by independent particles, moved to HSE06's gap, without excitons, local fields, phonons or spin–orbit coupling", "program": "dft", "known_error": "In our tests on 54 crystals with direct gaps over 1.2 eV, it missed the refractive index measured below the gap by 3% on average, while Abbe numbers were about a quarter too high, and absorption near the edge was often only half the measured."}, "notes": ["Local fields would lower the index and the absorption most for light polarised perpendicular to its layers. In our tests on four layered semiconductors, that index less the one within the layers was 0.2 to 0.6 too high, so a large birefringence may be half the real one, and a small one many times too small or of the wrong sign. If p, d or f levels of Te form a band edge, spin–orbit coupling mixes them, which can brighten a weak or forbidden transition, though not one that parity forbids, and can shrink the spread between polarisations.", "The onsets share the error of HSE06's gap. In our tests on 150 semiconductors to which it gave 1 to 4 eV, HSE06 missed the measured gap by 0.3 eV on average, and was up to about 1 eV too narrow in ionic ones.", "The remaining notes are on the crystal's structure and ground state.", "Without spin–orbit coupling, a narrow gap in r²SCAN+rVV10 of a compound of Sb, Te, Hg or Tl can be too wide as well as too narrow."], "caution": "Some of these results are doubtful; see the notes after them.", "values": {"refractive_index_at_long_wavelengths": 3.11, "electronic_permittivity": 9.64, "refractive_index_at_589_nm": 3.75, "refractive_index_at_589_nm_by_polarisation": {"along a": 3.84, "along b": 3.87, "along c": 3.52}, "birefringence_at_long_wavelengths": 0.131, "birefringence_at_589_nm": 0.348, "abbe_number": null, "onset_of_direct_absorption_at_1_per_μm_eV": 1.89, "onset_above_band_gap_eV": 0.29, "onset_of_direct_absorption_at_10_per_μm_eV": 2.34, "direct_absorption_at_589_nm_per_μm": 3.3, "efficiency_of_an_ideal_solar_cell_0.5_μm_thick_by_direct_absorption_percent": 21.3}, "structure": {"cell": {"a": 5.113, "b": 10.127, "c": 13.386}, "sites": [["Ge", "4c", 0.25, 0, 0.2173], ["Ge", "4d", 0.7279, 0.25, 0.25], ["P", "8e", 0.0811, 0.5685, 0.8321], ["Te", "8e", 0.068, 0.6801, 0.3981]], "relaxed_in": "r²SCAN+rVV10", "starting_structure": "a guess, made by putting other elements into a known structure and scaling its cell"}, "ground_state": {"method": "r²SCAN+rVV10", "program": "dft", "energy_above_hull_meV_per_atom": 45, "magnetic_order": "none"}, "notes_on_the_results": {"notes": ["Every transition is moved up by 0.45 eV, which makes the least direct gap 1.68 eV, as in HSE06. The band gap in HSE06 is 1.60 eV, and without phonons nothing is absorbed between the two.", "The transition across r²SCAN+rVV10's least direct gap, at Γ, is forbidden or nearly so: its Kane energy 2|p|²/m is under 0.01 eV. The first transition at that point whose mean Kane energy is 1 eV or more lies 1.16 eV higher.", "Some polarisation reaches 1 per μm at 1.83 eV, and at 1.91 eV all of them do, a spread of 0.08 eV. By axis, it is first reached at 1.91 eV along a, 1.90 eV along b and 1.83 eV along c.", "Up to 9 eV, the mean ε₂, smoothed by 0.1 eV, has a peak of 14 at 4.1 eV.", "Light of 589 nm lies above the direct gap, so the index there is the real part of a complex one, which we haven't tested and which can change fast with the wavelength. The mean index rises by 0.3880 from 656 to 486 nm, for an Abbe number of 7.1, which doesn't count, since the crystal absorbs at or near those wavelengths.", "Sunlight (AM1.5G) offers 25.5 mA/cm² above the band gap of 1.60 eV, of which a film 500 nm thick on a mirror, with no reflection at its front, absorbs 17.9 by direct transitions. With only the radiative loss of a perfect absorber with that gap, a film's efficiency would be 21.3%.", "The remaining notes are on the crystal's structure and ground state.", "The crystal's relaxation moved far from the starting structure."]}, "run_times": {"this_property": ["HSE06 single point with band energies (24 atoms, 20 k-points, bands at 6 k-points): 32 s on 32 vCPUs (AMD EPYC).", "r²SCAN+rVV10 single point with independent-particle optics (24 atoms, 36 k-points, 18-point k-mesh for the optics, 262 bands, k·p interpolation between the k-points): 43 s on 16 vCPUs (AMD EPYC).", "r²SCAN+rVV10 single point with independent-particle optics (24 atoms, 36 k-points, 1 k-point for the optics, 38 empty bands): 29 s on 16 vCPUs (AMD EPYC).", "Together these used 36 vCPU-minutes."]}}